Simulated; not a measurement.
{"step": "RhH(PF3)2* → RhH(PF3)* + PF3*", "face": "Rh(111)", "about": "Part of a network of reactions for the thermal atomic layer deposition of Rh on itself. The slab was cut from the crystal at rev-vdW-DF2's lattice (a = 3.811 Å), and is 6.6 Å thick, with its lowest 50% of atoms held. In rev-vdW-DF2's tests of this slab with Cl, CO and an adatom, a finer k-mesh than the energies' moved an energy of adsorption by up to 0.01 eV (0.6%), a wider cell (where the site was the same) by 0.04 eV (2.1%), and more held layers by 0.06 eV (3.0%), where the percentages are of those energies' mean size. The clean slab has no moment in rev-vdW-DF2, but r²SCAN+rVV10 has a magnetic state that is 3 meV an atom lower, which isn't used.", "method": "Plane-wave PAW DFT in our DFT code. rev-vdW-DF2 made the structures and vibrations, from starts that learned potentials proposed, and r²SCAN+rVV10, optB88-vdW and RPBE are single points on those structures. optB88-vdW is close kin to rev-vdW-DF2, so their agreement shows little, and RPBE has no dispersion, so it binds large fragments too weakly. A star marks what is adsorbed. Each fragment is alone in its cell on a clean face, where a film that grows is crowded and rough. Energies are electronic, with no zero-point energy unless they say so. The slab is Rh64, with its lowest 32 atoms held, in a cell of 1.01 nm² by 25 Å, with a dipole correction. Its k-mesh is 2×2 shifted for structures and 3×3 shifted for energies, which are extrapolated from a Gaussian smearing of 0.2 eV. Each energy had a search for lower electronic states. rev-vdW-DF2's also tested for a magnet, and the other methods have spin only where it found one. Wavenumbers are with the slab held still, so by the reduced mass the stretch of a bond to one of its atoms is too low, by up to about half where that atom is much the lighter. Reactants and products are each at their lowest found, and apart, from runs that aren't among those timed here. Atoms count as bonded within 1.22 times the sum of their covalent radii plus 0.1 Å, and hollows of different stacking aren't told apart.", "search": "The learned potential PET-MAD began 36 scans and 80 guesses with the bonds half made, and refined the lowest, which it also tried at 24 other places. Another learned potential climbed from 32 copies of the lowest tops. DFT tried 3 of the lowest paths, and a lower one may exist. Moves between sites and conformers are taken to be faster than the step. One calculator jumped between all these structures, which is the likely cause of any warning on its trajectory's energy.", "known_errors": ["Against 15 barriers of small molecules on Ru, Rh, Ir and NiAl, derived from measurements (three are those of functionals that match molecular beams, one of them RPBE), the mean absolute error was 0.41 eV (46% of the mean size) in rev-vdW-DF2, 0.50 (55%) in r²SCAN+rVV10, 0.35 (39%) in optB88-vdW and 0.16 (18%) in RPBE. On average rev-vdW-DF2 put the 7 from the gas 0.56 eV (77%) too low, the 5 splittings on the surface 0.29 eV (31%) too low and the 3 recombinations 0.28 eV (22%) too high. In rev-vdW-DF2, 29 differences between them of over 0.2 eV (0.87 on average) were 58% off, and 86% had the right sign. So rev-vdW-DF2 missed our pass mark (0.2 eV and 25%, with differences under 50% off and 85% right in sign). RPBE met it. Trends between faces are barely tested. No measured case had a halogen, a precursor or a large ligand, or was on Mo or a silicide.", "In all 26 whole reactions that were checked against tabulated enthalpies (of metal halides, carbonyls and RuO₄), all four methods put the way from the gaseous precursor to the film too far uphill, by a mean 1.6 to 1.9 eV a molecule (47% to 57% of the mean size). Their spread doesn't show this error, and how it's shared among the steps is unknown.", "A random 162 steps were searched again on PET-MAD alone, about three times as hard and from another seed. In rev-vdW-DF2 its top was over 0.1 eV lower (about 14% of a typical barrier) in 24, and that much higher in 11. Only 10 of the lower ones were converged saddles that lead to the products, and those were at most 0.5 eV lower.", "As a test of the program alone, VASP made r²SCAN+rVV10 single points on the same structures for 1099 steps of smaller fragments without spin. Its barriers differed from our DFT code's by a mean 0.004 eV (0.6% of their mean size), and by at most 0.03."], "outcome": "The top is a saddle that was converged on DFT's forces, with a negative curvature along its mode. DFT relaxations from its two sides gave the structures before and after it. Those could stop at 0.05 eV/Å, so either may be a shelf and no true minimum. The Rh–F distance is already 2.51 Å in the minimum before this saddle, as such a bond is stretched in the reactant too.", "top_above_the_reactants_eV": {"rev-vdW-DF2": 0.1, "r²SCAN+rVV10": 0.15, "optB88-vdW": 0.1, "RPBE": 0.06, "range": "0.09 eV, 88% of their mean size (0.05 eV without RPBE)"}, "reaction_energy_eV": {"rev-vdW-DF2": -0.18, "r²SCAN+rVV10": -0.29, "optB88-vdW": -0.16, "RPBE": -0.08, "range": "0.21 eV, 118% of their mean size (0.13 eV without RPBE)", "signs": "agree"}, "rates": {"about": "By transition-state theory, at kT/h over the highest in free energy of the top and the two sides, with no tunnelling, diffusion or count of equivalent paths. Where two fragments meet, a constant is per site, and is to be multiplied by both coverages. The adsorbate's atoms vibrate harmonically on a rigid slab, with imaginary modes and those under 50 cm⁻¹ raised to that, which understates the entropy of what is loosely bound.", "°C": [200, 300, 400], "forward": {"rev-vdW-DF2_zero_point_change_to_the_top_eV": -0.04, "rev-vdW-DF2_prefactor_over_the_top_at_300_°C_per_s": "4.3e+12", "log10_rate_constant_per_s": {"rev-vdW-DF2": [12.0, 12.1, 12.2], "r²SCAN+rVV10": [11.4, 11.7, 11.8], "optB88-vdW": [12.0, 12.2, 12.3], "RPBE": [12.5, 12.5, 12.6], "range": [1.1, 0.8, 0.8], "range_without_RPBE": [0.6, 0.5, 0.5]}}, "backward": {"rev-vdW-DF2_zero_point_change_to_the_top_eV": -0.05, "rev-vdW-DF2_prefactor_over_the_top_at_300_°C_per_s": "6.3e+12", "log10_rate_constant_per_s": {"rev-vdW-DF2": [10.2, 10.7, 11.0], "r²SCAN+rVV10": [8.5, 9.3, 9.8], "optB88-vdW": [10.5, 10.9, 11.2], "RPBE": [11.8, 12.0, 12.2], "range": [3.3, 2.7, 2.4], "range_without_RPBE": [2.0, 1.6, 1.4]}}}, "in_rev-vdW-DF2": {"apart": {"RhH(PF3)2*": "Rh to 3 Rh; P to 1 Rh; H to 1 Rh", "RhH(PF3)*": "Rh to 3 Rh; P to 1 Rh; H to 1 Rh", "PF3*": "P to 1 Rh"}, "along_the_path": {"before": {"eV_against_the_top_on_the_structures_mesh": -0.05, "parting_Rh1–F6_Å": 2.51, "bonded": "Rh to 3 Rh; P to 1 Rh; H to 2 Rh"}, "top": {"eV_against_the_top_on_the_structures_mesh": 0.0, "parting_Rh1–F6_Å": 2.73, "bonded": "Rh to 3 Rh; P to 1 Rh; H to 1 Rh"}, "after": {"eV_against_the_top_on_the_structures_mesh": -0.09, "parting_Rh1–F6_Å": 3.03, "bonded": "Rh to 3 Rh; P to 1 Rh; H to 1 Rh"}}, "at_the_top": {"bonds_to_the_slab_Å": {"Rh1–Rh(s)": [2.5, 2.57, 2.93], "P7–Rh(s)": [2.13], "H10–Rh(s)": [1.82]}, "own_bonds_Å": {"Rh1–P3": 2.15, "F2–P3": 1.58, "P3–F4": 1.58, "P3–F5": 1.58, "F6–P7": 1.6, "P7–F8": 1.58, "P7–F9": 1.58, "Rh1–H10": 1.71}, "bader_charge_e": 0.01, "bader_charges_e": {"Rh1": 0.04, "F2": -0.79, "P3": 2.41, "F4": -0.8, "F5": -0.8, "F6": -0.8, "P7": 2.44, "F8": -0.8, "F9": -0.8}, "work_function_eV": {"clean": 5.43, "with_it": 5.61}, "d_band_centre_of_the_bonded_atoms_when_clean_eV": -1.77, "largest_move_of_a_slab_atom_Å": 0.21, "wavenumbers_cm-1": "36i 24 27 34 37 41 50 81 119 182 184 187 194 210 247 269 341 344 346 349 486 496 746 793 807 812 824 830 837 1166", "structure_Å": "Rh1 0.00 0.00 2.08; F2 -0.40 1.40 5.02; P3 -0.59 1.55 3.45; F4 -2.10 2.01 3.47; F5 0.05 3.00 3.31; F6 2.00 -1.49 3.20; P7 3.34 -1.34 2.34; F8 3.92 -0.10 3.12; F9 4.15 -2.46 3.09; H10 -1.58 -0.48 1.64; Rh(s) 0.57 -1.35 -0.03; Rh(s) -0.82 1.08 -0.02; Rh(s) 1.85 1.02 0.06; Rh(s) 3.25 -1.32 0.21; Rh(s) -2.14 -1.29 0.10"}}, "notes_on_the_results": {"doubts": ["RhH(PF3)2* has a ligand that touches its Rh only by another atom than the usual P, which is 3.41 Å away.", "RhH(PF3)* has a ligand that touches its Rh only by another atom than the usual P, which is 3.36 Å away."]}, "run_times": ["a search for a fragment's poses with the learned potential PET-MAD (74 atoms): 1,118 s on 16 vCPUs (AMD EPYC).", "a search for a step's saddles with the learned potential PET-MAD (74 atoms): 4,809 s on 16 vCPUs (AMD EPYC).", "rev-vdW-DF2 search for a saddle and its ends in our DFT code, with the learned potential PET-MAD choosing the steps, 3 runs (74 atoms): 400 to 1,530 s each on 16 vCPUs (AMD EPYC, Intel Xeon).", "rev-vdW-DF2 relaxation of a slab in our DFT code (64 atoms): 27 s on 16 vCPUs (AMD EPYC).", "rev-vdW-DF2 single point on a slab in our DFT code, with a search for lower electronic states, 3 runs (64 to 74 atoms): 18 to 403 s each on 16 vCPUs (AMD EPYC).", "r²SCAN+rVV10 single point on a slab in our DFT code, with a search for lower electronic states, 2 runs (64 to 74 atoms): 101 to 217 s each on 16 vCPUs (AMD EPYC).", "optB88-vdW single point on a slab in our DFT code, with a search for lower electronic states, 2 runs (64 to 74 atoms): 40 to 56 s each on 16 vCPUs (AMD EPYC).", "RPBE single point on a slab in our DFT code, with a search for lower electronic states, 2 runs (64 to 74 atoms): 29 to 105 s each on 16 vCPUs (AMD EPYC).", "searches for saddles and their ends with a learned potential, and not DFT (74 atoms): 33 s on one shared H100.", "rev-vdW-DF2 force constants of an adsorbate by finite differences in our DFT code, 2 runs (74 atoms): 478 to 598 s each on 16 vCPUs (AMD EPYC)."]}